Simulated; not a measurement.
{"formula": "PdCr2Te4", "space_group": "Fd-3m", "property": "pair of antisites", "of": {"defect": "Cr and Pd on each other's sites", "charge": 0}, "method": {"name": "r²SCAN+rVV10 supercell, relaxed in a fixed cell", "program": "dft", "known_error": "It wasn't checked against measurement; in our tests larger cells changed it by up to 0.52 eV, and may change it by more where the two atoms aren't neighbours or leave their sites."}, "notes": ["Two nearby atoms of unlike elements, from among Cr, Pd and Te, were exchanged in a ferromagnetic supercell of 56 atoms that repeats every 11.2 Å, and all atoms were relaxed in the fixed cell.", "The values leave out spin–orbit coupling.", "The remaining notes are on the crystal's structure and ground state.", "r²SCAN+rVV10 can give a metal moments that are too large, or that the real one lacks, and can choose the wrong order."], "values": {"energy_to_exchange_two_nearby_atoms_eV": -0.03}, "structure": {"origin_choice": 2, "cell": {"a": 11.232}, "sites": [["Pd", "8a", 0.125, 0.125, 0.125], ["Cr", "16d", 0.5, 0.5, 0.5], ["Te", "32e", 0.2587, 0.2587, 0.2587]], "relaxed_in": "r²SCAN+rVV10", "starting_structure": "a calculated one from the Alexandria database"}, "ground_state": {"method": "r²SCAN+rVV10", "program": "dft", "energy_above_hull_meV_per_atom": 57, "magnetic_order": "ferromagnetic"}, "notes_on_the_results": {"notes": ["The cheapest pair that stays exchanged is Cr–Pd (4.66 Å), whose exchange takes −0.03 eV. Since that is below zero, the crystal is lower with some atoms exchanged than in this order.", "The mean distance to the atoms that were nearest to each site goes from 2.71 to 2.71 Å with Pd on Cr's site (6 Te) and from 2.60 to 2.63 Å with Cr on Pd's site (4 Te).", "The exchanged atoms' moments: Cr +3.6 μB, against +3.1 on its own site. Each is counted in a sphere whose size follows the atom's shortest bond, so part of a change can come from that. It changes the crystal's net moment by +1.69 μB.", "A learned potential (PET-OMat) gave DFT its first guesses, and found no other low minimum by pushing the atoms around this pair, leaving aside any in which it goes back. Also relaxed: Cr–Pd (4.65 Å), at the same energy; Pd–Te (2.60 Å), 2.22 eV higher; Cr–Te (4.93 Å), 4.20 eV higher; Pd–Te (4.68 Å), 4.23 eV higher; Pd–Te (4.70 Å), 4.23 eV higher; Cr–Te (4.69 Å), 4.80 eV higher; Cr–Te (4.92 Å), 4.96 eV higher. Part of that comparison is only on the relaxation's coarser k-points. Cr–Te (2.71 Å) doesn't count, since on relaxing one of the two atoms goes back to its own site.", "The remaining notes are on the crystal's structure and ground state.", "The crystal's relaxation began in space group I4_1/amd with 14 atoms in the primitive cell, and ended within 0.03 Å of the higher symmetry of space group Fd-3m."]}, "run_times": {"this_property": ["The learned potential PET-OMat, relaxations of a supercell with an antisite pair, 2 runs (56 atoms): 35 s (5 defect positions) and 67 s (4 defect positions) on 16 vCPUs (AMD EPYC).", "r²SCAN+rVV10 relaxation in a fixed cell, 11 runs (56 atoms, 3×3×3 k-mesh, spin-polarised): from 2.3 min (4 steps) to 9.7 min (10 steps) on 16 vCPUs, summing to 60 min.", "r²SCAN+rVV10 single point, 23 runs (spin-polarised): from 8 s (14 atoms, 108 k-points) to 18 min (56 atoms, 5×5×5 k-mesh) on 16 vCPUs, summing to 1.7 h.", "Together these used 43 vCPU-hours.", "Its runs, timed or not, include those on the perfect crystal."]}}